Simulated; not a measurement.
{"formula": "Co2NbAl", "space_group": "Fm-3m", "property": "orbital make-up of the electronic states", "method": {"name": "r²SCAN, with Löwdin's projections of the states", "program": "our DFT code", "known_error": "In our tests on 61 crystals, our DFT code and VASP agreed within 0.05 eV on a centre and 1 point on a share nine times in ten, but another choice of orbitals often changes a share by 10 to 60% of itself, and typically moves a centre by 0.1 eV, or by 0.3 for an early metal's d and 0.7 for a metal's p."}, "notes": ["Our DFT code projects the states on free atoms' orbitals, made orthogonal by Löwdin's method, and our own script averages over energy, so counts and shares are approximate.", "A shell's centre is the mean energy of the middle 80% of its filled states, over all its element's atoms, and its marks are the means around their 10% and 90% points. Its count includes its share of the bonds, so a formally empty shell has one too.", "Energies are from the Fermi level, and states are counted down to −12 eV, or −17 for Nb 4d and Al 3p. A shell may have gaps between its marks, so its centre is a mean and needn't be a level. Weight in a distant band can pull a mark far out, and the centre too.", "Densities of states are of both spins, and are converged to about 5%, except beside narrow peaks and in dips. Those at the Fermi level are averaged over about 0.1 eV, so beside a steep edge they take in its tail.", "The rest of the states lies in shells that aren't named, such as most elements' outer s, or in no orbital, as between the atoms. Most metals' empty p shells aren't projected on, so their neighbours' counts and shares take in part of that weight.", "The remaining notes are on the crystal's structure and ground state.", "r²SCAN can give a metal moments that are too large, or that the real one lacks, and can choose the wrong order."], "values": {"filled_shells": {"Co 3d": {"electrons_per_atom": 7.8, "centre_eV": -2.2, "lower_mark_eV": -3.9, "upper_mark_eV": -0.9}, "Nb 4d": {"electrons_per_atom": 4.4, "centre_eV": -3.01, "lower_mark_eV": -5.4, "upper_mark_eV": -0.9}, "Al 3p": {"electrons_per_atom": 2.5, "centre_eV": -3.41, "lower_mark_eV": -5.8, "upper_mark_eV": -0.9}}, "states_at_the_fermi_level_per_eV_per_atom": 0.2, "mean_states_per_eV_per_atom_in_ranges_from_the_fermi_level": {"−1.5 to 0 eV": 1.0, "−0.3 to 0 eV": 0.31, "0 to 0.3 eV": 0.16, "0 to 1.5 eV": 0.53}, "shares_at_the_fermi_level_percent": {"Nb 4d": 41, "Co 3d": 39, "Al 3p": 14, "the rest": 6}, "states_at_the_fermi_level_per_eV_per_atom_of_its_element": {"Co 3d": 0.16, "Nb 4d": 0.33, "Al 3p": 0.11}}, "structure": {"cell": {"a": 5.935}, "sites": [["Co", "8c", 0.25, 0.25, 0.25], ["Nb", "4a", 0, 0, 0], ["Al", "4b", 0.5, 0.5, 0.5]], "relaxed_in": "r²SCAN", "starting_structure": "a calculated one from the Materials Project"}, "ground_state": {"method": "r²SCAN", "program": "our DFT code", "energy_above_hull_meV_per_atom": 0, "magnetic_order": "ferromagnetic"}, "notes_on_the_results": {"notes": ["Within 1.5 eV of the Fermi level the density of states, per eV and atom and averaged over about 0.1 eV, is highest (2.15) at +1.40 eV. Within 1.5 eV of the Fermi level it is lowest (0.13) at +0.35 eV."]}, "run_times": {"this_property": ["Our DFT code, r²SCAN single point with density of states (4 atoms, 10×10×10 k-mesh, 19×19×19 k-mesh for the density of states, spin-polarised): 15 s on 4 vCPUs (AMD EPYC)."]}}